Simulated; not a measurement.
{"formula": "K2PdP2", "space_group": "Cmcm", "property": "Seebeck coefficient against doping and temperature", "of": {"carriers": "holes"}, "method": {"name": "Boltzmann equation at a constant relaxation time, on HSE06's bands with spin–orbit coupling, as our own script fitted them to its levels and r²SCAN's", "program": "The DFT code and BoltzTraP2 26.3.1", "known_error": "In our only tests with gaps over 1 eV in r²SCAN, on three oxides and TiCoSb, whose gaps reach 2.2 eV, it fell short of all 14 measured coefficients, typically by a third."}, "notes": ["BoltzTraP2 interpolated the bands from 468 k-points that symmetry leaves distinct, and misses further points near the edges by about 1 meV.", "Each mass is that of one parabolic band with as many holes and the same conductivity or Seebeck coefficient.", "The values without an axis are for grains of all orientations side by side.", "While one sign of carrier conducts, the coefficient depends on how the relaxation time changes with energy, and not on its length. The second set of values has scattering in proportion to the density of states, which in doped crystals missed measurements by more, nearly always falling short, and sometimes had the wrong sign.", "The highest power factor is sought among the dopings of 10¹⁷ to 10²¹ per cm³ that give the coefficient the carriers' own sign, and leave the Fermi level within 0.5 eV of the gap.", "Doping only moves the Fermi level in the static crystal's bands, which is crude at 10²¹ per cm³. Phonon drag and polarons are left out, and whether the crystal can be so doped or so heated isn't calculated."], "caution": "Some of these results are doubtful; see the notes after them.", "values": {"net_doping_per_cm3": [1e+18, 1e+19, 1e+20, 1e+21], "seebeck_coefficient_microvolt_per_K": {"300 K": [668, 470, 278, 98], "600 K": [739, 540, 342, 146], "900 K": [769, 571, 372, 174]}, "seebeck_coefficient_with_scattering_by_density_of_states_microvolt_per_K": {"300 K": [566, 370, 193, 85], "600 K": [693, 495, 301, 127], "900 K": [740, 542, 345, 154]}, "seebeck_coefficient_by_axis_microvolt_per_K": {"a": {"300 K": [618, 422, 236, 99], "600 K": [732, 534, 339, 160], "900 K": [778, 581, 383, 191]}, "b": {"300 K": [621, 424, 235, 79], "600 K": [709, 511, 314, 127], "900 K": [753, 555, 357, 166]}, "c": {"300 K": [690, 492, 296, 99], "600 K": [743, 544, 346, 145], "900 K": [768, 570, 371, 170]}}, "conductivity_over_relaxation_time_1e18_per_ohm_m_s": {"300 K": [0.033, 0.33, 3.2, 30], "600 K": [0.029, 0.29, 2.9, 27], "900 K": [0.026, 0.26, 2.6, 24]}, "conductivity_over_relaxation_time_by_axis_1e18_per_ohm_m_s": {"a": {"300 K": [0.022, 0.22, 2.0, 14], "600 K": [0.016, 0.16, 1.6, 14], "900 K": [0.015, 0.14, 1.4, 14]}, "b": {"300 K": [0.0087, 0.086, 0.8, 5.4], "600 K": [0.0058, 0.057, 0.56, 4.5], "900 K": [0.0046, 0.046, 0.45, 3.9]}, "c": {"300 K": [0.066, 0.67, 6.9, 72], "600 K": [0.066, 0.66, 6.6, 63], "900 K": [0.059, 0.59, 5.9, 55]}}, "undoped_seebeck_coefficient_microvolt_per_K": {"900 K": 325}, "undoped_seebeck_coefficient_with_scattering_by_density_of_states_microvolt_per_K": {"900 K": 522}, "undoped_seebeck_coefficient_by_axis_microvolt_per_K": {"a": {"900 K": -470}, "b": {"900 K": -70}, "c": {"900 K": 978}}, "undoped_conductivity_over_relaxation_time_1e18_per_ohm_m_s": {"900 K": 0.0005}, "undoped_conductivity_over_relaxation_time_by_axis_1e18_per_ohm_m_s": {"a": {"900 K": 0.00059}, "b": {"900 K": 0.00012}, "c": {"900 K": 0.00079}}, "undoped_carriers_of_each_sign_per_cm3": {"900 K": 1.2e+16}, "fermi_level_below_the_valence_band_top_eV": {"300 K": [-0.12, -0.06, 0.0, 0.1], "600 K": [-0.31, -0.19, -0.07, 0.08], "900 K": [-0.52, -0.34, -0.16, 0.04]}, "conductivity_mass_in_electron_masses": {"300 K": [0.87, 0.87, 0.87, 0.92], "600 K": [0.96, 0.96, 0.97, 1.0], "900 K": [1.1, 1.1, 1.1, 1.2]}, "seebeck_mass_in_electron_masses": {"300 K": [3.9, 3.9, 4.0, 3.5], "600 K": [3.3, 3.3, 3.3, 2.9], "900 K": [2.8, 2.8, 2.8, 2.5]}, "highest_power_factor_over_relaxation_time_1e10_W_per_m_K2_s": {"300 K": 37, "600 K": 61, "900 K": 73}, "doping_at_that_power_factor_per_cm3": {"300 K": 4e+20, "600 K": 7e+20, "900 K": 9e+20}, "seebeck_coefficient_at_that_power_factor_microvolt_per_K": {"300 K": 161, "600 K": 179, "900 K": 187}, "gap_of_these_bands_eV": 1.77}, "structure": {"cell": {"a": 6.281, "b": 14.015, "c": 5.838}, "sites": [["K", "4c", 0, 0.2098, 0.25], ["K", "4c", 0, 0.5797, 0.25], ["Pd", "4a", 0, 0, 0], ["P", "8g", 0.1726, 0.8876, 0.25]], "relaxed_in": "r²SCAN+rVV10", "starting_structure": "a calculated one from the Materials Project"}, "ground_state": {"method": "r²SCAN+rVV10", "program": "dft", "energy_above_hull_meV_per_atom": 0, "magnetic_order": "none"}, "notes_on_the_results": {"notes": ["The bands are r²SCAN's, corrected by a fit to HSE06's own levels at 38 k-points. Near the edges the fit misses a point that is left out of it by about 6 meV, on average.", "The bands have a gap of 1.77 eV, against a gap of 1.10 eV in r²SCAN with spin–orbit coupling.", "Within 0.3 eV of their top, the valence bands have maxima at the zone-boundary point k = (0, 1, 0.5) (one valley, shared by 2 bands), at the zone-boundary point k = (0, 1, 0) (one valley, 0.04 eV lower) and at Γ (one valley, 0.28 eV lower). Here k is in the reciprocal axes of the conventional cell. Valleys with a barrier of under 15 meV between them count as one.", "The undoped values hang on the gap, and the coefficient above all on the assumption that electrons and holes have the same relaxation time. At 900 K they hold only for a perfect crystal, since a real one's defects can outnumber so few carriers. At 900 K the coefficient can be tens of μV/K off, since the sums count no state over 18 kT from the Fermi level. At 300 and 600 K the gap is too wide for the sums to give them.", "The remaining notes are on the crystal's structure and ground state.", "At its size, the gap in r²SCAN+rVV10 is typically 20 to 40% too narrow, by our tests, and can be under half the real one."]}, "run_times": {"this_property": ["r²SCAN single point, 2 runs (10 atoms): 8 s (36 k-points) and 14 s (160 k-points) on 4 vCPUs (AMD EPYC).", "r²SCAN single point with band energies, 3 runs (10 atoms, 36 k-points): from 11 s (bands at 15 k-points) to 19 s (bands at 65 k-points) on 4 vCPUs (AMD EPYC), summing to 42 s.", "r²SCAN+SOC single point with band energies, 8 runs (10 atoms, 36 k-points): from 7 s (bands at 8 k-points) to 30 s (bands at 127 k-points) on 16 vCPUs (AMD EPYC), summing to 2.6 min.", "Gaussian-process model of a hybrid's correction to the bands, 3 runs: 2 to 3 s each on 4 vCPUs (AMD EPYC), summing to 7 s.", "HSE06+SOC single point with band energies, 2 runs (10 atoms, 3×3×3 k-mesh, light settings): 68 s (bands at 12 k-points) and 73 s (bands at 18 k-points) on 16 vCPUs (AMD EPYC).", "BoltzTraP2, band interpolation and Boltzmann transport (10 atoms, 8 bands, 468 irreducible k-points): 5 s on 4 vCPUs (AMD EPYC).", "BoltzTraP2, band interpolation and search for valleys (10 atoms, 8 bands, 468 irreducible k-points): 3 s on 4 vCPUs (AMD EPYC).", "Together these used 84 vCPU-minutes."]}}